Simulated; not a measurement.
{"material": "amorphous SiO₂/largely crystalline HfO₂ with an oxide layer of 75% Ti and 25% Hg", "family": "dipole layers between amorphous silica and largely crystalline hafnia", "design": {"dopant": "Ti", "codopant": "Hg", "share": 25}, "added_cations_1e14_per_cm2": {"Hg": 1.81, "Ti": 5.44}, "method": "Learned potentials made this structure. NEP89 quenched the two films, and PET-MAD relaxed them, and then, with every mass set to 25 u, melted the middle of the stack at 5000 K, held it at 3200 K for 4.5 ps, cooled it to 1400 K in 9 ps and then to 100 K, and relaxed it. r²SCAN at 500 eV (PAW, Γ point, dipole correction) then relaxed it for up to 12 steps, towards 0.12 eV/Å. Atoms tagged 0 stayed where the potentials put them, and those tagged 2 moved as one body. The undoped stacks' and crystalline oxides' values were calculated beforehand in the DFT code, with the same PAW files. A threshold shift is the vacuum step of a blank, which is the same stack with a layer of HfO₂, less this stack's.", "check_against_measurements": "This method missed its check: for six elements, differences between mean shifts were 0.32 V off, where 0.25 was allowed and predicting no change gives 0.44. That supports a large change's direction, and not its size. The other quantities are unchecked. No measured shift was compared for Hg. Measured with Ti alone, in other stacks: about +0.25 V for 1 nm of its oxide (Maeng et al., Applied Physics Letters 96, 082905, 2010).", "limits": "There is no silicon channel, gate metal or fixed charge, and the layer was put at the interface by hand. The potentials have no explicit long-range electrostatics. PET-MAD's energies favour large dipoles more than r²SCAN's do, so it probably exaggerates differences between layers. The slab's free faces can set its gap. The melt's height is fixed by an assumed volume for each oxide, which the added thickness mostly repeats.", "note": "This is one small glass. Its step scatters from glass to glass by 0.6 to 1.2 V, depending on the layer, so only the mean of many is a prediction. A state's shares are as the DFT code divides it among the atoms, and another division would give other shares.", "zero_of_the_shifts": "The blank only adds HfO₂ to HfO₂, which should shift nothing, yet its vacuum step lies 0.26 ± 0.05 V from that of the stack with no layer, for an unknown cause. So the zero of these shifts is unsure by about that much, and those from the blank were mostly more negative than the measured ones.", "threshold_shift_of_all_cells_V": {"mean": -0.39, "standard_error": 0.068, "cells": 112, "mean_from_the_stack_with_no_layer": -0.12}, "r2SCAN": {"vacuum_step_hafnia_less_silica_eV": -0.816, "slab_gap_eV": 1.815, "highest_filled_state_shares": {"Si": 0.0, "O": 0.95, "Hf": 0.04, "Ti": 0.0, "Hg": 0.0}, "lowest_empty_state_shares": {"Si": 0.01, "O": 0.42, "Hf": 0.02, "Ti": 0.08, "Hg": 0.47}, "threshold_shift_V": -0.658, "largest_force_left_eV_per_angstrom": 0.221, "dopants": {"Hg": {"effective_coordination_number": 2.84, "oxygen_bond_angstrom": 2.144, "share_of_its_oxygens_on_Si": 0.2, "share_of_its_oxygens_on_Hf": 0.6}, "Ti": {"effective_coordination_number": 4.28, "oxygen_bond_angstrom": 1.87, "share_of_its_oxygens_on_Si": 0.05, "share_of_its_oxygens_on_Hf": 0.68}}, "Si_O_Si_bridges": 47, "oxygens_on_one_Si": 2, "O_O_bonds": 0}, "structure_from_the_learned_potentials": {"cell_angstrom": [10.5, 10.5, 29.0], "elements": "Si Si O O O O O Si O O Si O O O Si O O O Si O O Si Si O O O O Si O O O O Si O Si O Si O Si O O O O O Si O Si Si Si O O Si Si O O O O O O Si O O O O O Si O Si Si O Si O O O O Hf O Hf Hf Hf O O O O O O Hf Hf Hf O O O Hf Hf Hf O O O O O Hf O O O O Hf Hf O O Hf O Hf O O O Hf Hf O O O Hf Hf O O Hf O Hf Hf O Hf O Hf O O O O O O O O O O O O O O O O O O O Ti Ti Hg O O O O Ti O O Ti O Ti Ti Hg", "tags": "0001110101000000110010010001101100011110110111111000000001011011000101102221221221121121121221121121222211112222121212121211112221221111111122221111111111111111111111", "positions_angstrom": [[7.484, 8.54, 6.204], [7.099, 0.85, 6.193], [1.597, 6.34, 5.862], [5.474, 0.681, 11.944], [5.473, 4.538, 12.135], [8.17, 0.341, 11.507], [4.735, 9.194, 8.871], [3.0, 8.881, 11.976], [6.748, 2.186, 5.326], [0.249, 0.738, 11.001], [2.865, 2.581, 6.329], [6.34, 3.605, 7.437], [8.898, 7.745, 6.251], [1.711, 3.65, 5.892], [1.023, 4.974, 6.504], [5.766, 0.5, 7.093], [2.884, 5.23, 12.282], [8.096, 4.847, 11.934], [5.43, 6.338, 5.968], [4.28, 2.982, 5.689], [6.942, 2.614, 10.991], [6.027, 9.98, 8.343], [9.657, 0.68, 8.023], [9.914, 3.097, 11.438], [5.428, 6.012, 7.583], [2.886, 7.628, 7.819], [1.308, 4.886, 8.106], [3.945, 4.117, 11.79], [1.603, 6.337, 10.275], [9.919, 5.189, 6.312], [6.578, 0.385, 9.544], [0.215, 5.557, 12.37], [6.574, 5.019, 8.22], [10.076, 2.051, 8.817], [5.82, 3.424, 5.896], [1.619, 2.883, 10.146], [6.785, 1.0, 11.019], [3.652, 2.621, 12.412], [1.645, 6.213, 11.896], [6.456, 7.503, 5.538], [3.733, 1.339, 10.133], [9.828, 5.122, 9.938], [7.07, 8.876, 7.752], [4.207, 8.604, 13.03], [6.774, 4.203, 11.239], [6.551, 4.893, 9.796], [9.643, 4.688, 11.489], [3.916, 1.147, 11.751], [9.522, 10.16, 10.84], [3.097, 2.569, 7.929], [2.08, 8.963, 5.733], [1.762, 10.338, 6.563], [2.645, 7.499, 6.214], [8.332, 1.097, 7.213], [2.472, 10.2, 8.007], [7.482, 9.965, 5.393], [10.321, 6.966, 8.262], [2.85, 8.751, 10.34], [4.007, 6.961, 5.525], [0.554, 5.847, 9.178], [2.855, 0.016, 12.24], [2.395, 1.121, 5.808], [9.382, 10.06, 9.187], [3.894, 3.952, 10.148], [0.201, 0.15, 6.893], [9.241, 6.435, 7.141], [7.943, 5.784, 7.833], [0.189, 2.198, 10.341], [3.154, 8.936, 8.741], [9.896, 8.852, 11.646], [3.086, 2.693, 9.514], [5.884, 4.93, 5.24], [5.59, 4.159, 21.743], [5.592, 7.659, 21.737], [8.118, 0.666, 21.938], [5.325, 7.476, 19.592], [8.115, 7.664, 21.934], [4.333, 0.659, 23.321], [5.395, 0.672, 19.643], [9.583, 4.161, 23.332], [2.863, 7.656, 21.928], [8.336, 4.204, 18.523], [4.105, 5.804, 19.974], [0.343, 0.672, 21.739], [7.303, 6.009, 15.87], [1.38, 6.005, 20.157], [4.335, 4.157, 23.326], [8.111, 2.243, 17.932], [2.778, 9.163, 18.287], [5.623, 2.411, 23.7], [6.585, 0.388, 17.976], [0.339, 4.159, 21.75], [9.584, 7.662, 23.321], [8.018, 6.092, 17.821], [10.047, 4.288, 19.774], [3.184, 2.405, 23.755], [4.039, 0.923, 17.991], [9.476, 9.424, 19.992], [0.375, 9.414, 23.684], [6.725, 7.773, 18.164], [1.752, 9.41, 22.216], [0.341, 7.658, 21.739], [2.867, 0.662, 21.93], [3.185, 9.407, 23.742], [9.216, 7.922, 17.901], [0.132, 0.602, 19.508], [5.385, 4.22, 19.593], [6.718, 2.405, 19.882], [8.434, 5.917, 23.754], [9.587, 0.663, 23.324], [5.594, 0.669, 21.741], [1.748, 2.409, 22.229], [1.415, 7.616, 18.081], [5.623, 9.41, 23.688], [4.23, 2.362, 20.035], [7.0, 5.912, 22.226], [0.377, 4.068, 16.358], [8.115, 4.162, 21.946], [1.916, 7.716, 12.476], [3.185, 5.912, 23.752], [7.985, 9.396, 18.558], [7.002, 9.414, 22.224], [1.601, 2.168, 20.024], [1.555, 9.384, 20.046], [0.071, 7.696, 19.6], [9.171, 0.468, 18.006], [4.332, 7.656, 23.316], [1.747, 5.906, 22.228], [8.436, 9.413, 23.752], [2.588, 5.817, 18.477], [0.374, 5.914, 23.7], [6.999, 2.413, 22.231], [3.887, 7.41, 18.088], [6.454, 2.499, 16.653], [2.374, 5.24, 16.505], [9.447, 2.765, 16.56], [6.657, 5.879, 20.155], [6.76, 9.492, 20.17], [9.517, 2.315, 19.683], [1.552, 3.746, 14.668], [8.436, 2.412, 23.76], [5.623, 5.911, 23.693], [0.375, 2.409, 23.703], [2.864, 4.158, 21.943], [4.279, 9.372, 19.654], [3.674, 3.97, 18.318], [1.004, 0.495, 14.872], [9.757, 5.693, 16.597], [5.694, 10.253, 15.287], [4.672, 4.546, 15.093], [3.113, 9.553, 16.134], [5.327, 1.164, 16.43], [4.458, 8.978, 14.883], [10.21, 7.637, 15.73], [0.862, 4.355, 18.353], [4.954, 7.453, 15.521], [1.45, 0.278, 17.889], [5.895, 5.246, 17.835], [5.586, 5.784, 16.068], [1.967, 2.582, 16.919], [9.286, 6.152, 19.701], [3.073, 3.742, 15.573], [3.81, 1.802, 15.484], [2.129, 0.802, 16.08], [2.874, 2.355, 18.714], [10.441, 9.199, 13.707]]}, "structure_after_r2SCAN": {"cell_angstrom": [10.5, 10.5, 29.0], "elements": "Si Si O O O O O Si O O Si O O O Si O O O Si O O Si Si O O O O Si O O O O Si O Si O Si O Si O O O O O Si O Si Si Si O O Si Si O O O O O O Si O O O O O Si O Si Si O Si O O O O Hf O Hf Hf Hf O O O O O O Hf Hf Hf O O O Hf Hf Hf O O O O O Hf O O O O Hf Hf O O Hf O Hf O O O Hf Hf O O O Hf Hf O O Hf O Hf Hf O Hf O Hf O O O O O O O O O O O O O O O O O O O Ti Ti Hg O O O O Ti O O Ti O Ti Ti Hg", "tags": "0001110101000000110010010001101100011110110111111000000001011011000101102221221221121121121221121121222211112222121212121211112221221111111122221111111111111111111111", "positions_angstrom": [[7.484, 8.54, 6.204], [7.099, 0.85, 6.193], [1.597, 6.34, 5.862], [5.506, 0.552, 11.927], [5.469, 4.488, 12.143], [8.175, 0.311, 11.486], [4.735, 9.194, 8.871], [3.078, 8.664, 11.877], [6.748, 2.186, 5.326], [0.224, 0.642, 10.972], [2.865, 2.581, 6.329], [6.34, 3.605, 7.437], [8.898, 7.745, 6.251], [1.711, 3.65, 5.892], [1.023, 4.974, 6.504], [5.766, 0.5, 7.093], [2.867, 5.038, 12.315], [8.094, 4.812, 11.927], [5.43, 6.338, 5.968], [4.28, 2.982, 5.689], [6.917, 2.579, 11.007], [6.027, 9.98, 8.343], [9.657, 0.68, 8.023], [9.907, 3.034, 11.435], [5.428, 6.012, 7.583], [2.886, 7.628, 7.819], [1.308, 4.886, 8.106], [3.976, 3.967, 11.812], [1.631, 6.23, 10.284], [9.919, 5.189, 6.312], [6.587, 0.396, 9.525], [0.224, 5.47, 12.385], [6.574, 5.019, 8.22], [10.076, 2.051, 8.817], [5.82, 3.424, 5.896], [1.632, 2.795, 10.171], [6.784, 0.971, 11.011], [3.707, 2.448, 12.431], [1.676, 6.055, 11.888], [6.456, 7.503, 5.538], [3.677, 1.192, 10.154], [9.834, 5.095, 9.948], [7.07, 8.876, 7.752], [4.4, 8.143, 12.608], [6.77, 4.173, 11.233], [6.547, 4.864, 9.797], [9.633, 4.626, 11.483], [3.944, 0.965, 11.755], [9.457, 10.122, 10.746], [3.097, 2.569, 7.929], [2.08, 8.963, 5.733], [1.762, 10.338, 6.563], [2.645, 7.499, 6.214], [8.332, 1.097, 7.213], [2.472, 10.2, 8.007], [7.482, 9.965, 5.393], [10.321, 6.966, 8.262], [2.761, 8.671, 10.287], [4.007, 6.961, 5.525], [0.546, 5.829, 9.172], [2.963, -0.234, 12.296], [2.395, 1.121, 5.808], [9.343, 10.025, 9.125], [3.932, 3.796, 10.184], [0.201, 0.15, 6.893], [9.241, 6.435, 7.141], [7.943, 5.784, 7.833], [0.191, 2.138, 10.346], [3.154, 8.936, 8.741], [9.732, 8.71, 11.452], [3.089, 2.578, 9.52], [5.884, 4.93, 5.24], [5.8, 3.087, 21.226], [5.802, 6.587, 21.219], [8.327, -0.407, 21.42], [5.58, 6.36, 19.086], [8.324, 6.592, 21.417], [4.543, -0.413, 22.803], [5.669, -0.387, 19.135], [9.793, 3.089, 22.815], [3.073, 6.584, 21.41], [8.683, 3.19, 17.824], [4.313, 4.733, 19.448], [0.553, -0.4, 21.221], [7.509, 4.91, 15.31], [1.586, 4.922, 19.607], [4.545, 3.085, 22.808], [8.407, 1.198, 17.345], [3.065, 8.068, 17.871], [5.833, 1.339, 23.183], [6.85, -0.654, 17.436], [0.549, 3.087, 21.232], [9.793, 6.59, 22.804], [8.286, 5.084, 17.194], [10.291, 3.258, 19.24], [3.394, 1.333, 23.237], [4.326, -0.089, 17.461], [9.7, 8.362, 19.469], [0.585, 8.342, 23.166], [6.995, 6.704, 17.656], [1.962, 8.338, 21.698], [0.551, 6.586, 21.221], [3.077, -0.41, 21.412], [3.394, 8.335, 23.224], [9.472, 6.915, 17.317], [0.331, -0.425, 19.05], [5.62, 3.153, 19.097], [6.918, 1.388, 19.262], [8.644, 4.845, 23.236], [9.797, -0.409, 22.806], [5.804, -0.403, 21.224], [1.957, 1.337, 21.711], [1.647, 6.552, 17.55], [5.833, 8.338, 23.17], [4.416, 1.244, 19.591], [7.209, 4.84, 21.708], [0.557, 3.084, 15.8], [8.325, 3.09, 21.429], [1.949, 7.568, 12.473], [3.395, 4.84, 23.234], [8.223, 8.358, 18.033], [7.212, 8.342, 21.707], [1.771, 1.152, 19.507], [1.779, 8.29, 19.523], [0.294, 6.633, 19.124], [9.464, -0.589, 17.474], [4.542, 6.584, 22.798], [1.957, 4.834, 21.711], [8.646, 8.34, 23.235], [2.83, 4.708, 17.959], [0.584, 4.842, 23.182], [7.209, 1.341, 21.713], [4.123, 6.332, 17.575], [6.736, 1.431, 16.05], [2.632, 4.11, 15.947], [9.707, 1.682, 15.922], [6.874, 4.779, 19.632], [7.007, 8.464, 19.634], [9.712, 1.283, 19.13], [1.654, 2.619, 14.142], [8.645, 1.34, 23.242], [5.833, 4.838, 23.175], [0.585, 1.337, 23.185], [3.074, 3.086, 21.426], [4.554, 8.306, 19.15], [3.897, 2.873, 17.832], [0.943, -1.305, 14.984], [10.103, 4.858, 15.822], [6.07, 9.142, 14.887], [4.92, 3.374, 14.691], [3.434, 8.527, 15.744], [5.619, 0.101, 15.936], [4.752, 7.99, 14.461], [10.93, 6.829, 15.521], [1.071, 3.319, 17.773], [5.122, 6.35, 14.872], [1.824, -0.709, 17.497], [6.117, 4.209, 17.321], [5.783, 4.702, 15.556], [2.199, 1.476, 16.364], [9.498, 5.113, 19.129], [3.247, 2.602, 14.985], [3.974, 0.614, 14.958], [2.379, -0.302, 15.751], [3.136, 1.272, 18.28], [10.456, 9.097, 13.269]]}, "run_times": ["melt and quench of 2 cells with the learned potential PET-MAD, 64 runs (166 atoms): 3,304 to 5,383 s each on 4 vCPUs (AMD EPYC, Intel Xeon).", "r²SCAN relaxation, 123 runs (166 atoms): 114 to 1,283 s each on 16 vCPUs (AMD EPYC, Intel Xeon).", "HSE06 single point, 4 runs (166 atoms): 434 to 530 s each on 16 vCPUs (AMD EPYC)."]}